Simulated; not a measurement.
{"material": "amorphous Ca₀.₉Mg₀.₁O₁ on 4H-SiC", "family": "amorphous insulators on GaN and silicon carbide", "design": {"channel": "4H-SiC", "host": "Ca", "guest": "Mg", "share": 0.1, "nitrogen": 0}, "what": "one cell of amorphous Ca₀.₉Mg₀.₁O₁", "formula": "Ca51Mg6O57", "method": "Quenched from the melt with the learned potential PET-MAD, which also gave the vibrations, and relaxed with its cell in r²SCAN (our DFT code). The gap with vibrations is from one snapshot, so its difference from the gap at rest is noisy. A gap is at Γ. It passes over one filled level for every 20 anions, and up to as many empty ones that are spread over fewer than ten atoms. Our DFT code is version 0.2.0, and VASP is version 6.6.1, in our patched build r10. PET-MAD gives forces in two ways, as the gradient of its energy and by a quicker direct prediction, which needn't agree with it. This cell was quenched with the gradient, and the glasses in the method's own check against measurements with the direct forces. The optical permittivity is from r²SCAN in VASP.", "check_against_measurements": {"summary": "Barriers for holes were compared with 18 photoemission values from three groups, mostly of simple oxides on GaN. A change of insulator within one group's values was 0.63 eV off, against 1.03 eV for predicting no change, but among the metal oxides alone it was hardly better than predicting no change. Barriers for electrons failed the same check (1.6 eV off, no better than no change), and oxynitrides, the interface's own dipole and the other properties are unchecked.", "properties": {"barrier for holes": {"bar": "missed, with an error in a change of 0.63 eV, where 0.5 was allowed and predicting no change gives 1.03", "least_change_taken_as_resolved": "0.65 eV"}}, "failed": {"barrier for electrons": "an error in a change of 1.63 eV, against a bar of 0.50 and 1.60 for predicting no change"}}, "known_limit": "Against 12 measured cases on GaN and SiC, ten of this method's conduction edges were within about 0.8 eV, as often high as low. MgO's was about 3 eV too low, and that of an oxide of Al and Ti 1.5 eV too high. So a change in the barrier for electrons between insulators was no better than predicting none.", "caveats": ["By our own rule, a cell is partly crystallised if its cations' strongest Bragg peak is over half a perfect crystal's. Glassy ones have 0.15 to 0.4 of it, and some lie between.", "The hybrid's gaps of these glasses can miss those of real films by about 2 eV either way. Silica's is 9.9 eV against a measured 8.9 (Afanas'ev and Stesmans, 2000), and MgO's barriers on GaN are 2.3 eV for holes and 0.1 for electrons, against a measured 1.2 and 2.8 (Supardan and colleagues, 2019)."], "quench_ps": 13.8, "partly_crystallised": false, "density_g_cm3": 2.888, "optical_permittivity_zz": 3.261, "gap_ev": {"r2scan": 3.21, "hse06": 4.127, "dielectric_dependent_pbe0": 5.335, "dielectric_dependent_pbe0_with_vibrations": 5.106}, "cations": {"Ca": {"anions_around": 5.098, "median_bond_angstrom": 2.337}, "Mg": {"anions_around": 4.167, "median_bond_angstrom": 1.982}}, "largest_force_left_ev_angstrom": 0.05, "structure_from_learned_potential": {"lattice_angstrom": [[12.144, 0.0, 0.0], [0.0, 12.144, 0.0], [0.0, 0.0, 12.144]], "sites_fractional": [["O", 0.0666, 0.1751, 0.2124], ["O", 0.21, 0.3974, 0.1989], ["Ca", 0.2398, 0.0493, 0.9339], ["O", 0.6362, 0.8846, 0.1162], ["Ca", 0.38, 0.7198, 0.1907], ["Ca", 0.0293, 0.0445, 0.3481], ["Ca", 0.5547, 0.3761, 0.7563], ["Ca", 0.0504, 0.7942, 0.8097], ["O", 0.2987, 0.6062, 0.6229], ["Ca", 0.8991, 0.6702, 0.5296], ["O", 0.1507, 0.6347, 0.8633], ["Ca", 0.926, 0.2978, 0.9179], ["Ca", 0.8759, 0.8425, 0.3002], ["O", 0.5265, 0.3449, 0.2222], ["O", 0.7199, 0.5738, 0.4091], ["Ca", 0.98, 0.0513, 0.8457], ["Ca", 0.8254, 0.3931, 0.4679], ["O", 0.2063, 0.8478, 0.5078], ["O", 0.2436, 0.4047, 0.9491], ["Ca", 0.4415, 0.7296, 0.721], ["O", 0.5801, 0.0877, 0.268], ["Ca", 0.6849, 0.849, 0.5967], ["Mg", 0.6395, 0.7134, 0.4032], ["Ca", 0.7815, 0.0377, 0.4305], ["Mg", 0.6666, 0.7055, 0.7944], ["O", 0.3547, 0.2803, 0.4296], ["Ca", 0.1637, 0.268, 0.0786], ["Ca", 0.2234, 0.911, 0.1391], ["O", 0.5565, 0.7134, 0.2653], ["O", 0.5815, 0.8516, 0.7675], ["Mg", 0.6616, 0.7237, 0.1365], ["O", 0.9225, 0.4962, 0.58], ["O", 0.0211, 0.5581, 0.0854], ["Ca", 0.2143, 0.2797, 0.8141], ["O", 0.5919, 0.5631, 0.7663], ["O", 0.5452, 0.7341, 0.5382], ["O", 0.3918, 0.0395, 0.564], ["O", 0.1581, 0.1129, 0.468], ["O", 0.2721, 0.8202, 0.747], ["Ca", 0.2981, 0.99, 0.4216], ["Ca", 0.5636, 0.5216, 0.2714], ["Ca", 0.308, 0.2034, 0.5942], ["Ca", 0.8066, 0.5058, 0.7198], ["Ca", 0.5382, 0.8891, 0.954], ["O", 0.0996, 0.9263, 0.9729], ["O", 0.6797, 0.0365, 0.5827], ["Mg", 0.0176, 0.5727, 0.9184], ["O", 0.802, 0.2419, 0.0579], ["Ca", 0.1827, 0.2704, 0.3591], ["O", 0.4021, 0.6591, 0.8892], ["Ca", 0.2499, 0.9787, 0.672], ["Ca", 0.3923, 0.3635, 0.0843], ["Ca", 0.5301, 0.0344, 0.6825], ["O", 0.6665, 0.7072, 0.9598], ["O", 0.3153, 0.1196, 0.7839], ["O", 0.6873, 0.5354, 0.1284], ["O", 0.9309, 0.7195, 0.9269], ["Ca", 0.5342, 0.5643, 0.9652], ["Ca", 0.833, 0.574, 0.2609], ["O", 0.8962, 0.4739, 0.8784], ["Ca", 0.444, 0.0575, 0.1302], ["Ca", 0.3414, 0.4368, 0.5458], ["O", 0.0816, 0.1835, 0.9326], ["Ca", 0.5624, 0.9062, 0.294], ["O", 0.8688, 0.1873, 0.7801], ["O", 0.8594, 0.0462, 0.2476], ["O", 0.2751, 0.6524, 0.3255], ["Ca", 0.133, 0.7615, 0.3527], ["O", 0.6924, 0.3861, 0.6148], ["O", 0.766, 0.6894, 0.6653], ["O", 0.8677, 0.2026, 0.4821], ["Ca", 0.6113, 0.5535, 0.5673], ["Ca", 0.6554, 0.3513, 0.0898], ["O", 0.4668, 0.5199, 0.4404], ["O", 0.5726, 0.0793, 0.9912], ["Ca", 0.2146, 0.5463, 0.068], ["O", 0.3278, 0.178, 0.0479], ["O", 0.5308, 0.3682, 0.9521], ["O", 0.9411, 0.9256, 0.4587], ["Ca", 0.7101, 0.0575, 0.132], ["Ca", 0.0187, 0.1637, 0.5978], ["Ca", 0.5171, 0.2335, 0.361], ["Ca", 0.3833, 0.6862, 0.466], ["Ca", 0.2981, 0.5271, 0.8104], ["Ca", 0.893, 0.2419, 0.2323], ["Ca", 0.3282, 0.4756, 0.3113], ["O", 0.0605, 0.9867, 0.6945], ["O", 0.0601, 0.8973, 0.2297], ["O", 0.1358, 0.2964, 0.6503], ["Ca", 0.8195, 0.5867, 0.0093], ["Ca", 0.7247, 0.1368, 0.8978], ["O", 0.3712, 0.364, 0.7124], ["O", 0.3627, 0.9253, 0.0079], ["Ca", 0.0958, 0.4674, 0.593], ["O", 0.2135, 0.7342, 0.1046], ["O", 0.0418, 0.7377, 0.6304], ["Mg", 0.201, 0.732, 0.6315], ["Ca", 0.8, 0.8375, 0.9902], ["O", 0.1745, 0.4427, 0.4327], ["Ca", 0.27, 0.7746, 0.9273], ["Ca", 0.4599, 0.1935, 0.8959], ["O", 0.9752, 0.669, 0.3457], ["O", 0.8451, 0.0105, 0.9739], ["Mg", 0.0462, 0.8883, 0.5677], ["Ca", 0.9872, 0.0349, 0.0977], ["O", 0.4096, 0.5439, 0.1365], ["O", 0.9046, 0.4091, 0.2983], ["Ca", 0.0255, 0.7454, 0.0951], ["Ca", 0.7431, 0.2029, 0.6415], ["Ca", 0.066, 0.5004, 0.2856], ["O", 0.8284, 0.7351, 0.1478], ["O", 0.5961, 0.1888, 0.767], ["O", 0.7143, 0.8532, 0.4004], ["O", 0.3678, 0.9216, 0.2619]]}, "structure_after_r2scan": {"lattice_angstrom": [[12.121, 0.068, 0.014], [0.068, 12.183, -0.13], [0.014, -0.13, 12.08]], "sites_fractional": [["O", 0.0679, 0.1723, 0.2129], ["O", 0.2092, 0.3966, 0.2012], ["Ca", 0.242, 0.0498, 0.9315], ["O", 0.6327, 0.8852, 0.1174], ["Ca", 0.3776, 0.7188, 0.1921], ["Ca", 0.0257, 0.0475, 0.3508], ["Ca", 0.5542, 0.3755, 0.754], ["Ca", 0.05, 0.7918, 0.8118], ["O", 0.3049, 0.6108, 0.6236], ["Ca", 0.8997, 0.6682, 0.5292], ["O", 0.1509, 0.6322, 0.8589], ["Ca", 0.9265, 0.2976, 0.9167], ["Ca", 0.8761, 0.842, 0.3017], ["O", 0.5298, 0.3451, 0.2199], ["O", 0.7202, 0.5746, 0.406], ["Ca", 0.9828, 0.0508, 0.8478], ["Ca", 0.8272, 0.3903, 0.4674], ["O", 0.207, 0.8485, 0.5081], ["O", 0.2484, 0.4064, 0.9507], ["Ca", 0.4394, 0.7297, 0.7206], ["O", 0.5779, 0.0875, 0.2695], ["Ca", 0.6838, 0.8493, 0.598], ["Mg", 0.6392, 0.7145, 0.4025], ["Ca", 0.7798, 0.0367, 0.4316], ["Mg", 0.6641, 0.7054, 0.7929], ["O", 0.3545, 0.2821, 0.4281], ["Ca", 0.1637, 0.2658, 0.0817], ["Ca", 0.2198, 0.9122, 0.1378], ["O", 0.5545, 0.7142, 0.2655], ["O", 0.5812, 0.8512, 0.7676], ["Mg", 0.6611, 0.7247, 0.1369], ["O", 0.922, 0.4959, 0.579], ["O", 0.0204, 0.5569, 0.0853], ["Ca", 0.2158, 0.2801, 0.8168], ["O", 0.5917, 0.5625, 0.7644], ["O", 0.5446, 0.7346, 0.5379], ["O", 0.393, 0.0406, 0.5616], ["O", 0.1587, 0.1146, 0.4692], ["O", 0.2704, 0.8229, 0.7484], ["Ca", 0.2968, 0.9903, 0.4207], ["Ca", 0.564, 0.5227, 0.2695], ["Ca", 0.3067, 0.205, 0.5932], ["Ca", 0.8048, 0.5062, 0.7188], ["Ca", 0.5366, 0.8869, 0.953], ["O", 0.101, 0.9279, 0.9708], ["O", 0.6822, 0.035, 0.5873], ["Mg", 0.0196, 0.5705, 0.9176], ["O", 0.8026, 0.2399, 0.0568], ["Ca", 0.1809, 0.2706, 0.3611], ["O", 0.4037, 0.6622, 0.8907], ["Ca", 0.2509, 0.9788, 0.6695], ["Ca", 0.3931, 0.3639, 0.0822], ["Ca", 0.5287, 0.037, 0.6839], ["O", 0.6669, 0.7073, 0.9584], ["O", 0.3195, 0.1204, 0.7828], ["O", 0.6875, 0.5368, 0.1255], ["O", 0.9319, 0.7181, 0.9282], ["Ca", 0.5355, 0.5647, 0.9645], ["Ca", 0.8351, 0.5722, 0.2584], ["O", 0.8976, 0.4727, 0.8756], ["Ca", 0.4433, 0.0551, 0.1281], ["Ca", 0.3419, 0.44, 0.5454], ["O", 0.084, 0.1861, 0.931], ["Ca", 0.5597, 0.9073, 0.295], ["O", 0.8705, 0.1852, 0.7791], ["O", 0.8571, 0.047, 0.248], ["O", 0.2711, 0.648, 0.3249], ["Ca", 0.1329, 0.7643, 0.3512], ["O", 0.6936, 0.3856, 0.612], ["O", 0.7652, 0.6889, 0.6645], ["O", 0.8692, 0.2014, 0.4803], ["Ca", 0.6113, 0.5536, 0.5644], ["Ca", 0.6575, 0.3532, 0.0862], ["O", 0.4677, 0.52, 0.4388], ["O", 0.5727, 0.0769, 0.9886], ["Ca", 0.2139, 0.545, 0.0732], ["O", 0.3293, 0.1786, 0.0479], ["O", 0.532, 0.3696, 0.9499], ["O", 0.9406, 0.9288, 0.4601], ["Ca", 0.7077, 0.057, 0.1328], ["Ca", 0.0174, 0.1628, 0.6026], ["Ca", 0.5174, 0.2367, 0.3589], ["Ca", 0.3831, 0.6868, 0.4646], ["Ca", 0.3014, 0.5274, 0.8118], ["Ca", 0.8929, 0.2406, 0.2319], ["Ca", 0.3295, 0.4729, 0.3119], ["O", 0.0629, 0.991, 0.6936], ["O", 0.0569, 0.897, 0.2296], ["O", 0.1334, 0.2956, 0.655], ["Ca", 0.8194, 0.5882, 0.0067], ["Ca", 0.7263, 0.1331, 0.8967], ["O", 0.3704, 0.3651, 0.7101], ["O", 0.3609, 0.9256, 0.0077], ["Ca", 0.0936, 0.4647, 0.6011], ["O", 0.2119, 0.7345, 0.1053], ["O", 0.0413, 0.7396, 0.6296], ["Mg", 0.2014, 0.7332, 0.6311], ["Ca", 0.7991, 0.8361, 0.9903], ["O", 0.1732, 0.4421, 0.4391], ["Ca", 0.268, 0.7756, 0.9281], ["Ca", 0.4619, 0.1942, 0.8963], ["O", 0.9755, 0.6708, 0.3439], ["O", 0.8446, 0.0073, 0.9731], ["Mg", 0.0454, 0.8889, 0.5686], ["Ca", 0.9849, 0.0315, 0.0997], ["O", 0.4092, 0.5424, 0.1378], ["O", 0.9086, 0.4083, 0.2992], ["Ca", 0.0232, 0.7419, 0.0993], ["Ca", 0.7436, 0.203, 0.6421], ["Ca", 0.0686, 0.5016, 0.2932], ["O", 0.8272, 0.7348, 0.1484], ["O", 0.598, 0.1916, 0.7667], ["O", 0.7135, 0.8532, 0.4006], ["O", 0.3653, 0.9189, 0.2609]]}, "run_times": ["r²SCAN and HSE06 on the channel's crystal in our DFT code (8 atoms): 8 s on 16 vCPUs (Intel Xeon).", "melt and quench of the insulator on the channel with PET-MAD, 10 runs (286 atoms): 1,322 to 2,205 s each on 16 vCPUs (AMD EPYC).", "r²SCAN relaxation of the stack in our DFT code, 10 runs (382 atoms): 250 to 1,157 s each on 16 vCPUs (AMD EPYC, Intel Xeon).", "melt, quench and vibrations of the glass with PET-MAD, on its energy's gradient, 6 runs (114 atoms): 2,410 to 3,316 s each on 4 vCPUs (AMD EPYC).", "r²SCAN relaxation of the glass in our DFT code, 6 runs (114 atoms): 103 to 361 s each on 16 vCPUs (AMD EPYC, Intel Xeon).", "levels of the glass in our DFT code, once with HSE06 and twice with dielectric-dependent PBE0, 6 runs (114 atoms): 290 to 635 s each on 16 vCPUs (AMD EPYC, Intel Xeon)."]}